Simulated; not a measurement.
{"formula": "Sc4Sb3", "space_group": "C2/m", "property": "relaxed structure and formation energy", "method": {"name": "r²SCAN", "program": "dft", "known_error": "On compounds other than oxides and halides in our tests, it missed measured formation enthalpies by 0.06 eV per atom and volumes by 1.6% on average. Its competing phases and elements may have used any of our builds. Put on one zero, their energies agreed within 0.13 meV per atom in nine of ten, but about one magnetic run in fifty ended in another state."}, "notes": ["A learned potential took the relaxation's first steps, and DFT finished it. No distortion of lower symmetry was looked for, except any that an order of spins or orbitals brings, so the crystal may be unstable against one.", "The values with spin–orbit coupling rest on a further run, with no atom moved and the spins started along c. All the others leave it out.", "The hull is built from a list of measured and predicted phases of these elements, in the same method. Most of those were relaxed by a learned potential and then loosely by DFT, which in a few left the potential's cell as it was.", "In our tests the cohesive energies of 22 transition metals missed by 0.4 eV per atom on average, and a compound carries its elements' errors in proportion.", "The states at the Fermi level are averaged over about 0.1 eV.", "A label such as Sc1 counts that element's sites, in the structure's order.", "The formation energy is relative to hcp Sc (ferromagnetic in r²SCAN, unlike the real metal; the moments lower that metal by about 40 meV per Sc atom) and rhombohedral Sb."], "caution": "Some of these results are doubtful; see the notes after them.", "values": {"formation_energy_eV_per_atom": -1.026, "energy_above_hull_meV_per_atom": 11, "cohesive_energy_eV_per_atom": 4.42, "band_gap_eV": 0.0, "states_at_fermi_level_per_eV_per_atom": 0.6, "unenhanced_sommerfeld_coefficient_mJ_per_K2_per_mol_of_atoms": 1.42, "density_g_per_cm3": 5.17, "volume_Å3_per_atom": 25.0, "magnetic_order": "ferromagnetic", "kind_of_order_is_decided_in_this_method": false, "net_moment_μB_per_formula_unit": 1.47, "formation_energy_with_spin_orbit_eV_per_atom": -1.025, "band_gap_with_spin_orbit_eV": 0.0, "states_at_fermi_level_with_spin_orbit_per_eV_per_atom": 0.59, "dimensions_of_bonding": 3, "is_polar": false, "nearest_neighbours_Å": {"Sc–Sb": 2.84}, "neighbours": {"Sc1 and Sc3": "6 Sb at 2.94 to 3.08 Å and 2 Sc at 3.35 to 3.57 Å", "Sc2": "4 Sb (2 at 2.91 and 2 at 3.05 Å) and 8 Sc (4 at 3.23 and 4 at 3.33 Å) [cuboctahedron]", "Sc4": "5 Sb (3 at 2.97 and 2 at 3.02 Å) and 6 Sc at 3.33 to 3.63 Å", "Sc5": "5 Sb (1 at 2.84, 2 at 2.94 and 2 at 3.02 Å) and 5 Sc at 3.23 to 3.61 Å", "Sb1": "7 Sc at 2.91 to 2.97 Å", "Sb2": "8 Sc at 2.97 to 3.08 Å", "Sb3": "6 Sc (1 at 2.84, 2 at 2.94 and 3 at 2.99 Å) [trigonal prism]"}, "lowest_mixture_of_other_formulas": [{"formula": "Sc5Sb3", "space_group": "Pnma", "share_of_atoms": 0.571, "formation_energy_eV_per_atom": -0.973, "structure_is_from": "the Materials Project"}, {"formula": "ScSb", "space_group": "Fm-3m", "share_of_atoms": 0.429, "formation_energy_eV_per_atom": -1.121, "structure_is_from": "the Materials Project"}], "energy_above_that_mixture_meV_per_atom": 11}, "structure": {"cell": {"a": 15.733, "b": 4.146, "c": 10.959, "beta": 101.72}, "sites": [["Sc", "2a", 0, 0, 0], ["Sc", "2c", 0, 0, 0.5], ["Sc", "4i", 0.2221, 0, 0.1574], ["Sc", "4i", 0.3451, 0, 0.5507], ["Sc", "4i", 0.4362, 0, 0.2741], ["Sb", "4i", 0.0687, 0, 0.2725], ["Sb", "4i", 0.1845, 0, 0.6539], ["Sb", "4i", 0.365, 0, 0.0141]], "relaxed_in": "r²SCAN", "before_relaxation": {"source": "a calculated one from the Open Quantum Materials Database", "space_group": "C2/m", "cell": {"a": 15.708, "b": 4.118, "c": 10.915, "beta": 101.42}, "sites": [["Sc", "2a", 0, 0, 0], ["Sc", "2c", 0, 0, 0.5], ["Sc", "4i", 0.2223, 0, 0.1572], ["Sc", "4i", 0.345, 0, 0.5503], ["Sc", "4i", 0.4367, 0, 0.2744], ["Sb", "4i", 0.0692, 0, 0.2719], ["Sb", "4i", 0.1845, 0, 0.6542], ["Sb", "4i", 0.3648, 0, 0.0142]]}}, "notes_on_the_results": {"notes": ["Another structure of this formula, one built by analogy in space group I-43d, lies 5 meV per atom above the crystal, which counts as a tie, and its volume is about 5% smaller.", "The magnetic order is undecided, since the lowest states are too close to rank with confidence. DFT often gives a metal weak moments that the real one lacks, so this one's may not be real."]}, "run_times": {"relaxation_and_ground_state": ["The learned potential PET-MAD, first guess at the structure, which DFT may not use (14 atoms): 15 s on 4 vCPUs (AMD EPYC).", "r²SCAN single point (14 atoms, 36 k-points, spin-polarised): 34 s on 4 vCPUs (Intel Xeon).", "r²SCAN single point, 13 runs: from 13 s (14 atoms, 144 k-points, light settings) to 2.1 min (28 atoms, 144 k-points, spin-polarised) on 16 vCPUs (Intel Xeon), summing to 10 min.", "r²SCAN relaxation, 3 runs (4 steps): from 16 s (14 atoms, 120 k-points) to 3.3 min (28 atoms, 144 k-points, spin-polarised) on 16 vCPUs (Intel Xeon), summing to 4.3 min.", "r²SCAN single point with band energies (14 atoms, 288 k-points, bands at 238 k-points, spin-polarised): 2.3 min on 16 vCPUs (Intel Xeon).", "r²SCAN single point with density of states (14 atoms, 60 k-points, 480-point k-mesh for the density of states, spin-polarised): 37 s on 16 vCPUs (Intel Xeon).", "r²SCAN+SOC single point with density of states (14 atoms, 60 k-points, 480-point k-mesh for the density of states): 3.5 min on 16 vCPUs (Intel Xeon).", "Together these used 5.7 vCPU-hours."]}}